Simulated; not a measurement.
{"formula": "Sc2Ta", "space_group": "C2/m", "property": "electric field gradients and quadrupole couplings", "method": {"name": "r²SCAN", "program": "dft", "known_error": "In our tests on 74 crystals, 83 quadrupole couplings of various elements lay typically 10% from the measured ones, and within 25% four times in five, though small ones can be far off."}, "notes": ["The gradients are for atoms at rest. Vzz is the tensor's principal value of largest size. A coupling is the size of eQVzz/h, for the isotope's tabulated quadrupole moment Q (Stone, IAEA, INDC(NDS)-0833, 2021). A site's number counts its element's sites in the structure's order.", "Spin–orbit coupling is left out, which can move the gradients at and beside Ta. In our tests it moved some heavy elements' by next to nothing, and Bi's in Bi₂Se₃ by over half."], "caution": "Some of these results are doubtful; see the notes after them.", "values": {"sites": {"Sc1": {"Vzz_1e21_V_per_m2": -1.3, "asymmetry": 0.28, "Vzz_axis": "at 90° to its shortest bond (to Sc)", "isotope": "45Sc", "quadrupole_coupling_size_MHz": 6.89, "highest_NQR_line_MHz": 1.47}, "Sc2": {"Vzz_1e21_V_per_m2": -1.61, "asymmetry": 0.76, "Vzz_axis": "at 48° to its shortest bond (to Ta)", "isotope": "45Sc", "quadrupole_coupling_size_MHz": 8.58, "highest_NQR_line_MHz": 1.73}, "Ta": {"Vzz_1e21_V_per_m2": -10.2, "asymmetry": 0.44, "isotope": "181Ta", "quadrupole_coupling_size_MHz": 785, "highest_NQR_line_MHz": 165}}}, "structure": {"cell": {"a": 11.611, "b": 3.066, "c": 8.637, "beta": 121.8}, "sites": [["Sc", "4i", 0.1143, 0, 0.3439], ["Sc", "4i", 0.355, 0, 0.9765], ["Ta", "4i", 0.3816, 0, 0.3372]], "relaxed_in": "r²SCAN", "starting_structure": "a calculated one from the Open Quantum Materials Database"}, "ground_state": {"method": "r²SCAN", "program": "dft", "energy_above_hull_meV_per_atom": 119, "magnetic_order": "none"}, "notes_on_the_results": {"notes": ["At Ta, a coarser mesh of k-points may change the gradient by up to a quarter, or by 0.04 × 10²¹ V/m² where it is small."]}, "run_times": {"this_property": ["r²SCAN single point with electric field gradients, 2 runs (6 atoms): 11 s (1,701 k-points) and 30 s (3,024 k-points) on 16 vCPUs."]}}